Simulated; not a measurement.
{"material": "amorphous La₀.₆Al₀.₄O₀.₉₁N₀.₃₉ on 4H-SiC", "family": "amorphous insulators on GaN and silicon carbide", "design": {"channel": "4H-SiC", "host": "La", "guest": "Al", "share": 0.4, "nitrogen": 0.3}, "what": "one periodic stack of amorphous La₀.₆Al₀.₄O₀.₉₁N₀.₃₉ and 4H-SiC(0001), with two interfaces", "formula": "Al18La27C120H24N21O48Si120", "method": "Quenched from the melt with the learned potential PET-MAD, and partly relaxed in r²SCAN with the channel's inner planes held. The barriers use this stack's line-up, HSE06 edges for the channel, and dielectric-dependent PBE0 edges for the vibrating glass. The channel is two mirrored halves, whose backs are capped with hydrogen and face each other across a gap.", "check_against_measurements": {"summary": "Barriers for holes were compared with 18 photoemission values from three groups, mostly of simple oxides on GaN. A change of insulator within one group's values was 0.63 eV off, against 1.03 eV for predicting no change, but among the metal oxides alone it was hardly better than predicting no change. Barriers for electrons failed the same check (1.6 eV off, no better than no change), and oxynitrides, the interface's own dipole and the other properties are unchecked.", "properties": {"barrier for holes": {"bar": "missed, with an error in a change of 0.63 eV, where 0.5 was allowed and predicting no change gives 1.03", "least_change_taken_as_resolved": "0.65 eV"}}, "failed": {"barrier for electrons": "an error in a change of 1.63 eV, against a bar of 0.50 and 1.60 for predicting no change"}}, "known_limit": "Against 12 measured cases on GaN and SiC, ten of this method's conduction edges were within about 0.8 eV, as often high as low. MgO's was about 3 eV too low, and that of an oxide of Al and Ti 1.5 eV too high. So a change in the barrier for electrons between insulators was no better than predicting none.", "caveats": ["By our own rule, a cell is partly crystallised if its cations' strongest Bragg peak is over half a perfect crystal's. Glassy ones have 0.15 to 0.4 of it, and some lie between.", "The hybrid's gaps of these glasses can miss those of real films by about 2 eV either way. Silica's is 9.9 eV against a measured 8.9 (Afanas'ev and Stesmans, 2000), and MgO's barriers on GaN are 2.3 eV for holes and 0.1 for electrons, against a measured 1.2 and 2.8 (Supardan and colleagues, 2019)."], "quench_ps": 13.8, "partly_crystallised": false, "strongest_bragg_peak_of_the_cations": 0.191, "barriers_ev": {"electrons": 0.161, "holes": 0.56}, "r2scan_gap_at_one_k_point_ev": 0.447, "largest_force_left_ev_angstrom": 0.196, "structure_from_learned_potential": {"lattice_angstrom": [[9.228, 5.328, 0.0], [-9.228, 5.328, 0.0], [0.0, 0.0, 47.453]], "sites_fractional": [["Si", 0.999, 0.4936, 0.5783], ["Si", 0.1642, 0.834, 0.577], ["Si", 0.0033, 0.0032, 0.5793], ["Si", 0.1678, 0.3317, 0.5786], ["Si", 0.3333, 0.667, 0.5721], ["Si", 0.3393, 0.1721, 0.5784], ["Si", 0.5004, 0.5054, 0.5798], ["Si", 0.6693, 0.8335, 0.5756], ["Si", 0.4968, 0.0061, 0.5767], ["Si", 0.6682, 0.3381, 0.5774], ["Si", 0.8327, 0.668, 0.5781], ["Si", 0.8316, 0.1645, 0.5766], ["C", 0.1636, 0.6652, 0.5646], ["C", 0.3306, 0.001, 0.5638], ["C", 0.1702, 0.1675, 0.565], ["C", 0.3327, 0.4993, 0.5639], ["C", 0.5008, 0.8379, 0.5644], ["C", 0.5021, 0.3384, 0.5645], ["C", 0.6674, 0.6664, 0.5636], ["C", 0.8356, 0.0008, 0.564], ["C", 0.666, 0.1683, 0.5641], ["C", 0.837, 0.5026, 0.5651], ["C", 0.9988, 0.834, 0.5647], ["C", 0.0, 0.3311, 0.5639], ["Si", 0.1654, 0.6658, 0.524], ["Si", 0.3326, 0.0008, 0.5243], ["Si", 0.1673, 0.1667, 0.525], ["Si", 0.3332, 0.4991, 0.5242], ["Si", 0.5002, 0.8343, 0.5238], ["Si", 0.5002, 0.3346, 0.5249], ["Si", 0.6669, 0.6659, 0.5244], ["Si", 0.8346, 0.0003, 0.5244], ["Si", 0.6664, 0.1671, 0.5243], ["Si", 0.8339, 0.5005, 0.5248], ["Si", 0.9994, 0.8338, 0.5248], ["Si", 0.0, 0.3328, 0.5245], ["C", 0.1667, 0.5, 0.5113], ["C", 0.3333, 0.8333, 0.5113], ["C", 0.1667, 1.0, 0.5113], ["C", 0.3333, 0.3333, 0.5113], ["C", 0.5, 0.6667, 0.5113], ["C", 0.5, 0.1667, 0.5113], ["C", 0.6667, 0.5, 0.5113], ["C", 0.8333, 0.8333, 0.5113], ["C", 0.6667, 1.0, 0.5113], ["C", 0.8333, 0.3333, 0.5113], ["C", 0.0, 0.6667, 0.5113], ["C", 0.0, 0.1667, 0.5113], ["Si", 0.1667, 0.5, 0.4714], ["Si", 0.3333, 0.8333, 0.4714], ["Si", 0.1667, 1.0, 0.4714], ["Si", 0.3333, 0.3333, 0.4714], ["Si", 0.5, 0.6667, 0.4714], ["Si", 0.5, 0.1667, 0.4714], ["Si", 0.6667, 0.5, 0.4714], ["Si", 0.8333, 0.8333, 0.4714], ["Si", 0.6667, 1.0, 0.4714], ["Si", 0.8333, 0.3333, 0.4714], ["Si", 0.0, 0.6667, 0.4714], ["Si", 0.0, 0.1667, 0.4714], ["C", 0.1667, 0.6667, 0.4581], ["C", 0.3333, 0.0, 0.4581], ["C", 0.1667, 0.1667, 0.4581], ["C", 0.3333, 0.5, 0.4581], ["C", 0.5, 0.8333, 0.4581], ["C", 0.5, 0.3333, 0.4581], ["C", 0.6667, 0.6667, 0.4581], ["C", 0.8333, 0.0, 0.4581], ["C", 0.6667, 0.1667, 0.4581], ["C", 0.8333, 0.5, 0.4581], ["C", 0.0, 0.8333, 0.4581], ["C", 0.0, 0.3333, 0.4581], ["Si", 0.1667, 0.6667, 0.4183], ["Si", 0.3333, 0.0, 0.4183], ["Si", 0.1667, 0.1667, 0.4183], ["Si", 0.3333, 0.5, 0.4183], ["Si", 0.5, 0.8333, 0.4183], ["Si", 0.5, 0.3333, 0.4183], ["Si", 0.6667, 0.6667, 0.4183], ["Si", 0.8333, 0.0, 0.4183], ["Si", 0.6667, 0.1667, 0.4183], ["Si", 0.8333, 0.5, 0.4183], ["Si", 0.0, 0.8333, 0.4183], ["Si", 0.0, 0.3333, 0.4183], ["C", 1.0, 0.5, 0.4052], ["C", 0.1667, 0.8333, 0.4052], ["C", 0.0, 0.0, 0.4052], ["C", 0.1667, 0.3333, 0.4052], ["C", 0.3333, 0.6667, 0.4052], ["C", 0.3333, 0.1667, 0.4052], ["C", 0.5, 0.5, 0.4052], ["C", 0.6667, 0.8333, 0.4052], ["C", 0.5, 1.0, 0.4052], ["C", 0.6667, 0.3333, 0.4052], ["C", 0.8333, 0.6667, 0.4052], ["C", 0.8333, 0.1667, 0.4052], ["Si", 1.0, 0.5, 0.3653], ["Si", 0.1667, 0.8333, 0.3653], ["Si", 0.0, 0.0, 0.3653], ["Si", 0.1667, 0.3333, 0.3653], ["Si", 0.3333, 0.6667, 0.3653], ["Si", 0.3333, 0.1667, 0.3653], ["Si", 0.5, 0.5, 0.3653], ["Si", 0.6667, 0.8333, 0.3653], ["Si", 0.5, 1.0, 0.3653], ["Si", 0.6667, 0.3333, 0.3653], ["Si", 0.8333, 0.6667, 0.3653], ["Si", 0.8333, 0.1667, 0.3653], ["C", 0.1667, 0.6667, 0.352], ["C", 0.3333, 0.0, 0.352], ["C", 0.1667, 0.1667, 0.352], ["C", 0.3333, 0.5, 0.352], ["C", 0.5, 0.8333, 0.352], ["C", 0.5, 0.3333, 0.352], ["C", 0.6667, 0.6667, 0.352], ["C", 0.8333, 0.0, 0.352], ["C", 0.6667, 0.1667, 0.352], ["C", 0.8333, 0.5, 0.352], ["C", 0.0, 0.8333, 0.352], ["C", 0.0, 0.3333, 0.352], ["H", 0.1667, 0.6667, 0.3294], ["H", 0.3333, 0.0, 0.3294], ["H", 0.1667, 0.1667, 0.3294], ["H", 0.3333, 0.5, 0.3294], ["H", 0.5, 0.8333, 0.3294], ["H", 0.5, 0.3333, 0.3294], ["H", 0.6667, 0.6667, 0.3294], ["H", 0.8333, 0.0, 0.3294], ["H", 0.6667, 0.1667, 0.3294], ["H", 0.8333, 0.5, 0.3294], ["H", 0.0, 0.8333, 0.3294], ["H", 0.0, 0.3333, 0.3294], ["Si", 0.997, 0.5041, 0.0009], ["Si", 0.1653, 0.8302, 0.9977], ["Si", 0.0042, 0.0047, 0.9987], ["Si", 0.162, 0.3336, 0.998], ["Si", 0.3277, 0.6639, 0.9993], ["Si", 0.3404, 0.1672, 0.0002], ["Si", 0.4922, 0.4969, 0.9978], ["Si", 0.6777, 0.836, 0.9968], ["Si", 0.4953, 0.9949, 0.9988], ["Si", 0.6662, 0.3481, 0.0001], ["Si", 0.8282, 0.6655, 0.0106], ["Si", 0.8303, 0.1727, 0.9958], ["C", 0.1652, 0.6678, 0.0134], ["C", 0.3303, 0.995, 0.0133], ["C", 0.1694, 0.1695, 0.0121], ["C", 0.329, 0.4986, 0.0124], ["C", 0.5029, 0.8313, 0.0111], ["C", 0.4989, 0.3387, 0.0138], ["C", 0.6597, 0.6639, 0.0131], ["C", 0.8363, 0.0058, 0.0116], ["C", 0.662, 0.1705, 0.0107], ["C", 0.8333, 0.5012, 0.0159], ["C", 0.9988, 0.834, 0.0126], ["C", 0.997, 0.3351, 0.012], ["Si", 0.1673, 0.6673, 0.0529], ["Si", 0.333, 0.9986, 0.0528], ["Si", 0.1669, 0.1678, 0.0523], ["Si", 0.3321, 0.4991, 0.0524], ["Si", 0.501, 0.8333, 0.052], ["Si", 0.4994, 0.3341, 0.0531], ["Si", 0.664, 0.6661, 0.0537], ["Si", 0.8338, 0.002, 0.0518], ["Si", 0.6655, 0.1669, 0.0518], ["Si", 0.8332, 0.4989, 0.0549], ["Si", 0.0013, 0.8347, 0.0536], ["Si", 0.9996, 0.333, 0.0522], ["C", 0.1667, 0.5, 0.0662], ["C", 0.3333, 0.8333, 0.0662], ["C", 0.1667, 1.0, 0.0662], ["C", 0.3333, 0.3333, 0.0662], ["C", 0.5, 0.6667, 0.0662], ["C", 0.5, 0.1667, 0.0662], ["C", 0.6667, 0.5, 0.0662], ["C", 0.8333, 0.8333, 0.0662], ["C", 0.6667, 1.0, 0.0662], ["C", 0.8333, 0.3333, 0.0662], ["C", 0.0, 0.6667, 0.0662], ["C", 0.0, 0.1667, 0.0662], ["Si", 0.1667, 0.5, 0.1061], ["Si", 0.3333, 0.8333, 0.1061], ["Si", 0.1667, 1.0, 0.1061], ["Si", 0.3333, 0.3333, 0.1061], ["Si", 0.5, 0.6667, 0.1061], ["Si", 0.5, 0.1667, 0.1061], ["Si", 0.6667, 0.5, 0.1061], ["Si", 0.8333, 0.8333, 0.1061], ["Si", 0.6667, 1.0, 0.1061], ["Si", 0.8333, 0.3333, 0.1061], ["Si", 0.0, 0.6667, 0.1061], ["Si", 0.0, 0.1667, 0.1061], ["C", 0.1667, 0.6667, 0.1194], ["C", 0.3333, 0.0, 0.1194], ["C", 0.1667, 0.1667, 0.1194], ["C", 0.3333, 0.5, 0.1194], ["C", 0.5, 0.8333, 0.1194], ["C", 0.5, 0.3333, 0.1194], ["C", 0.6667, 0.6667, 0.1194], ["C", 0.8333, 0.0, 0.1194], ["C", 0.6667, 0.1667, 0.1194], ["C", 0.8333, 0.5, 0.1194], ["C", 0.0, 0.8333, 0.1194], ["C", 0.0, 0.3333, 0.1194], ["Si", 0.1667, 0.6667, 0.1592], ["Si", 0.3333, 0.0, 0.1592], ["Si", 0.1667, 0.1667, 0.1592], ["Si", 0.3333, 0.5, 0.1592], ["Si", 0.5, 0.8333, 0.1592], ["Si", 0.5, 0.3333, 0.1592], ["Si", 0.6667, 0.6667, 0.1592], ["Si", 0.8333, 0.0, 0.1592], ["Si", 0.6667, 0.1667, 0.1592], ["Si", 0.8333, 0.5, 0.1592], ["Si", 0.0, 0.8333, 0.1592], ["Si", 0.0, 0.3333, 0.1592], ["C", 1.0, 0.5, 0.1723], ["C", 0.1667, 0.8333, 0.1723], ["C", 0.0, 0.0, 0.1723], ["C", 0.1667, 0.3333, 0.1723], ["C", 0.3333, 0.6667, 0.1723], ["C", 0.3333, 0.1667, 0.1723], ["C", 0.5, 0.5, 0.1723], ["C", 0.6667, 0.8333, 0.1723], ["C", 0.5, 1.0, 0.1723], ["C", 0.6667, 0.3333, 0.1723], ["C", 0.8333, 0.6667, 0.1723], ["C", 0.8333, 0.1667, 0.1723], ["Si", 1.0, 0.5, 0.2122], ["Si", 0.1667, 0.8333, 0.2122], ["Si", 0.0, 0.0, 0.2122], ["Si", 0.1667, 0.3333, 0.2122], ["Si", 0.3333, 0.6667, 0.2122], ["Si", 0.3333, 0.1667, 0.2122], ["Si", 0.5, 0.5, 0.2122], ["Si", 0.6667, 0.8333, 0.2122], ["Si", 0.5, 1.0, 0.2122], ["Si", 0.6667, 0.3333, 0.2122], ["Si", 0.8333, 0.6667, 0.2122], ["Si", 0.8333, 0.1667, 0.2122], ["C", 0.1667, 0.6667, 0.2255], ["C", 0.3333, 0.0, 0.2255], ["C", 0.1667, 0.1667, 0.2255], ["C", 0.3333, 0.5, 0.2255], ["C", 0.5, 0.8333, 0.2255], ["C", 0.5, 0.3333, 0.2255], ["C", 0.6667, 0.6667, 0.2255], ["C", 0.8333, 0.0, 0.2255], ["C", 0.6667, 0.1667, 0.2255], ["C", 0.8333, 0.5, 0.2255], ["C", 0.0, 0.8333, 0.2255], ["C", 0.0, 0.3333, 0.2255], ["H", 0.1667, 0.6667, 0.2481], ["H", 0.3333, 0.0, 0.2481], ["H", 0.1667, 0.1667, 0.2481], ["H", 0.3333, 0.5, 0.2481], ["H", 0.5, 0.8333, 0.2481], ["H", 0.5, 0.3333, 0.2481], ["H", 0.6667, 0.6667, 0.2481], ["H", 0.8333, 0.0, 0.2481], ["H", 0.6667, 0.1667, 0.2481], ["H", 0.8333, 0.5, 0.2481], ["H", 0.0, 0.8333, 0.2481], ["H", 0.0, 0.3333, 0.2481], ["O", 0.4484, 0.7038, 0.7526], ["La", 0.1124, 0.5158, 0.9327], ["La", 0.1428, 0.8493, 0.8894], ["O", 0.4598, 0.1627, 0.7173], ["La", 0.307, 0.2848, 0.9349], ["O", 0.3505, 0.5035, 0.9032], ["O", 0.4799, 0.4965, 0.9631], ["Al", 0.2048, 0.4107, 0.7988], ["O", 0.6676, 0.8279, 0.6096], ["O", 0.0095, 0.0052, 0.6133], ["O", 0.0004, 0.0153, 0.8265], ["O", 0.8361, 0.897, 0.7262], ["Al", 0.0506, 0.8815, 0.8184], ["O", 0.3088, 0.6514, 0.9648], ["La", 0.2255, 0.5721, 0.8612], ["N", 0.7187, 0.7592, 0.6632], ["O", 0.9817, 0.3092, 0.6635], ["Al", 0.2588, 0.6419, 0.7544], ["La", 0.5011, 0.7379, 0.8038], ["O", 0.9984, 0.4706, 0.613], ["O", 0.9721, 0.6147, 0.9111], ["O", 0.2178, 0.5771, 0.7911], ["Al", 0.1462, 0.4728, 0.6924], ["La", 0.9106, 0.7158, 0.9485], ["O", 0.3803, 0.2953, 0.8803], ["N", 0.366, 0.3986, 0.7904], ["La", 0.3212, 0.5841, 0.6372], ["Al", 0.5298, 0.22, 0.6343], ["O", 0.6719, 0.3405, 0.6116], ["O", 0.9096, 0.4373, 0.7614], ["O", 0.0443, 0.8311, 0.6991], ["Al", 0.5557, 0.4727, 0.8029], ["La", 0.2842, 0.2993, 0.7445], ["O", 0.2979, 0.7394, 0.8963], ["O", 0.6662, 0.6634, 0.8069], ["N", 0.6428, 0.1865, 0.6618], ["La", 0.8062, 0.4674, 0.8765], ["O", 0.361, 0.0535, 0.8542], ["O", 0.549, 0.1037, 0.8052], ["O", 0.7353, 0.4064, 0.7045], ["O", 0.1645, 0.827, 0.6113], ["Al", 0.448, 0.1717, 0.8841], ["N", 0.3708, 0.1674, 0.9653], ["O", 0.4398, 0.5804, 0.8485], ["O", 0.3763, 0.822, 0.8328], ["N", 0.4975, 0.5279, 0.6147], ["O", 0.2642, 0.0004, 0.6584], ["Al", 0.3774, 0.98, 0.8209], ["Al", 0.6657, 0.675, 0.6288], ["N", 0.9801, 0.7307, 0.8438], ["Al", 0.02, 0.9639, 0.7146], ["N", 0.6402, 0.2146, 0.8854], ["Al", 0.9912, 0.3348, 0.7535], ["La", 0.6001, 0.7197, 0.7071], ["La", 0.9856, 0.8605, 0.6515], ["N", 0.3489, 0.0503, 0.9129], ["O", 0.6699, 0.8844, 0.9006], ["La", 0.8464, 0.4447, 0.6558], ["La", 0.2516, 0.2395, 0.6544], ["O", 0.1372, 0.3449, 0.8327], ["Al", 0.5731, 0.2633, 0.6892], ["Al", 0.3166, 0.9134, 0.6334], ["N", 0.2356, 0.9883, 0.802], ["La", 0.6348, 0.9643, 0.6465], ["N", 0.8337, 0.16, 0.7447], ["Al", 0.9953, 0.3027, 0.6266], ["Al", 0.3188, 0.9895, 0.9498], ["O", 0.3653, 0.1789, 0.6126], ["La", 0.7856, 0.8025, 0.8628], ["La", 0.5262, 0.9423, 0.8754], ["O", 0.6874, 0.4, 0.9671], ["O", 0.8335, 0.1655, 0.6112], ["La", 0.5, 0.7052, 0.9349], ["N", 0.7065, 0.8227, 0.9617], ["N", 0.1304, 0.0495, 0.746], ["O", 0.0754, 0.2679, 0.7772], ["O", 0.9775, 0.8102, 0.7823], ["N", 0.3047, 0.4663, 0.6786], ["N", 0.1554, 0.8273, 0.9613], ["La", 0.2714, 0.2095, 0.8318], ["O", 0.4952, 0.318, 0.6619], ["O", 0.9486, 0.8783, 0.9031], ["La", 0.6526, 0.2349, 0.753], ["O", 0.0003, 0.3889, 0.881], ["O", 0.4846, 0.0187, 0.6114], ["N", 0.0693, 0.5865, 0.6814], ["O", 0.7, 0.9547, 0.8406], ["La", 0.9695, 0.611, 0.7222], ["La", 0.8354, 0.1107, 0.6993], ["N", 0.3855, 0.8185, 0.6532], ["N", 0.8223, 0.1802, 0.9599], ["La", 0.8934, 0.2028, 0.8479], ["O", 0.6523, 0.5729, 0.8853], ["O", 0.8224, 0.6695, 0.6132], ["N", 0.149, 0.4587, 0.7317], ["O", 0.8125, 0.352, 0.8293], ["O", 0.0184, 0.997, 0.9644], ["O", 0.1553, 0.3345, 0.9629], ["O", 0.5966, 0.921, 0.6979], ["Al", 0.467, 0.4891, 0.8776], ["O", 0.4764, 0.9774, 0.9635], ["La", 0.866, 0.0222, 0.934], ["La", 0.9107, 0.0034, 0.7725], ["La", 0.905, 0.5708, 0.7989], ["N", 0.6601, 0.4014, 0.7844], ["O", 0.9794, 0.5215, 0.9672], ["La", 0.3289, 0.8991, 0.6982], ["La", 0.6373, 0.2071, 0.9407], ["Al", 0.1645, 0.911, 0.7663], ["N", 0.1658, 0.3334, 0.6141], ["Al", 0.6325, 0.2841, 0.8164], ["N", 0.205, 0.782, 0.7465], ["O", 0.5383, 0.3596, 0.8337], ["O", 0.0385, 0.0761, 0.6852]]}, "structure_after_r2scan": {"lattice_angstrom": [[9.228, 5.328, 0.0], [-9.228, 5.328, 0.0], [0.0, 0.0, 47.453]], "sites_fractional": [["Si", 0.9983, 0.491, 0.5788], ["Si", 0.1647, 0.8332, 0.5775], ["Si", 0.0042, 0.0029, 0.5793], ["Si", 0.1684, 0.3301, 0.5785], ["Si", 0.3347, 0.6655, 0.5706], ["Si", 0.3398, 0.1717, 0.5782], ["Si", 0.4993, 0.5069, 0.5808], ["Si", 0.6713, 0.8336, 0.576], ["Si", 0.4971, 0.0055, 0.5768], ["Si", 0.6684, 0.3371, 0.5779], ["Si", 0.8319, 0.6671, 0.5786], ["Si", 0.8282, 0.1611, 0.5753], ["C", 0.1646, 0.6639, 0.5653], ["C", 0.3306, 0.9998, 0.564], ["C", 0.1707, 0.1666, 0.5648], ["C", 0.3323, 0.4979, 0.5638], ["C", 0.5015, 0.837, 0.5648], ["C", 0.5028, 0.3393, 0.565], ["C", 0.6671, 0.6659, 0.5639], ["C", 0.8361, 0.9995, 0.5636], ["C", 0.6643, 0.1675, 0.5637], ["C", 0.8372, 0.502, 0.5656], ["C", 0.9992, 0.833, 0.5652], ["C", 0.9994, 0.3294, 0.5639], ["Si", 0.1653, 0.6654, 0.524], ["Si", 0.3325, 0.0008, 0.5244], ["Si", 0.1672, 0.1663, 0.5251], ["Si", 0.3331, 0.4985, 0.5239], ["Si", 0.5006, 0.8343, 0.5237], ["Si", 0.5007, 0.3352, 0.5252], ["Si", 0.6671, 0.6657, 0.5247], ["Si", 0.835, 0.9997, 0.5243], ["Si", 0.6657, 0.1672, 0.5243], ["Si", 0.8337, 0.5001, 0.5251], ["Si", 0.9995, 0.8338, 0.5251], ["Si", 0.9998, 0.3323, 0.5245], ["C", 0.1667, 0.5, 0.5113], ["C", 0.3333, 0.8333, 0.5113], ["C", 0.1667, 1.0, 0.5113], ["C", 0.3333, 0.3333, 0.5113], ["C", 0.5, 0.6667, 0.5113], ["C", 0.5, 0.1667, 0.5113], ["C", 0.6667, 0.5, 0.5113], ["C", 0.8333, 0.8333, 0.5113], ["C", 0.6667, 1.0, 0.5113], ["C", 0.8333, 0.3333, 0.5113], ["C", 0.0, 0.6667, 0.5113], ["C", 0.0, 0.1667, 0.5113], ["Si", 0.1667, 0.5, 0.4714], ["Si", 0.3333, 0.8333, 0.4714], ["Si", 0.1667, 1.0, 0.4714], ["Si", 0.3333, 0.3333, 0.4714], ["Si", 0.5, 0.6667, 0.4714], ["Si", 0.5, 0.1667, 0.4714], ["Si", 0.6667, 0.5, 0.4714], ["Si", 0.8333, 0.8333, 0.4714], ["Si", 0.6667, 1.0, 0.4714], ["Si", 0.8333, 0.3333, 0.4714], ["Si", 0.0, 0.6667, 0.4714], ["Si", 0.0, 0.1667, 0.4714], ["C", 0.1667, 0.6667, 0.4581], ["C", 0.3333, 0.0, 0.4581], ["C", 0.1667, 0.1667, 0.4581], ["C", 0.3333, 0.5, 0.4581], ["C", 0.5, 0.8333, 0.4581], ["C", 0.5, 0.3333, 0.4581], ["C", 0.6667, 0.6667, 0.4581], ["C", 0.8333, 0.0, 0.4581], ["C", 0.6667, 0.1667, 0.4581], ["C", 0.8333, 0.5, 0.4581], ["C", 0.0, 0.8333, 0.4581], ["C", 0.0, 0.3333, 0.4581], ["Si", 0.1667, 0.6667, 0.4183], ["Si", 0.3333, 0.0, 0.4183], ["Si", 0.1667, 0.1667, 0.4183], ["Si", 0.3333, 0.5, 0.4183], ["Si", 0.5, 0.8333, 0.4183], ["Si", 0.5, 0.3333, 0.4183], ["Si", 0.6667, 0.6667, 0.4183], ["Si", 0.8333, 0.0, 0.4183], ["Si", 0.6667, 0.1667, 0.4183], ["Si", 0.8333, 0.5, 0.4183], ["Si", 0.0, 0.8333, 0.4183], ["Si", 0.0, 0.3333, 0.4183], ["C", 1.0, 0.5, 0.4052], ["C", 0.1667, 0.8333, 0.4052], ["C", 0.0, 0.0, 0.4052], ["C", 0.1667, 0.3333, 0.4052], ["C", 0.3333, 0.6667, 0.4052], ["C", 0.3333, 0.1667, 0.4052], ["C", 0.5, 0.5, 0.4052], ["C", 0.6667, 0.8333, 0.4052], ["C", 0.5, 1.0, 0.4052], ["C", 0.6667, 0.3333, 0.4052], ["C", 0.8333, 0.6667, 0.4052], ["C", 0.8333, 0.1667, 0.4052], ["Si", 1.0, 0.5, 0.3653], ["Si", 0.1667, 0.8333, 0.3653], ["Si", 0.0, 0.0, 0.3653], ["Si", 0.1667, 0.3333, 0.3653], ["Si", 0.3333, 0.6667, 0.3653], ["Si", 0.3333, 0.1667, 0.3653], ["Si", 0.5, 0.5, 0.3653], ["Si", 0.6667, 0.8333, 0.3653], ["Si", 0.5, 1.0, 0.3653], ["Si", 0.6667, 0.3333, 0.3653], ["Si", 0.8333, 0.6667, 0.3653], ["Si", 0.8333, 0.1667, 0.3653], ["C", 0.1667, 0.6667, 0.352], ["C", 0.3333, 0.0, 0.352], ["C", 0.1667, 0.1667, 0.352], ["C", 0.3333, 0.5, 0.352], ["C", 0.5, 0.8333, 0.352], ["C", 0.5, 0.3333, 0.352], ["C", 0.6667, 0.6667, 0.352], ["C", 0.8333, 0.0, 0.352], ["C", 0.6667, 0.1667, 0.352], ["C", 0.8333, 0.5, 0.352], ["C", 0.0, 0.8333, 0.352], ["C", 0.0, 0.3333, 0.352], ["H", 0.1667, 0.6667, 0.3294], ["H", 0.3333, 0.0, 0.3294], ["H", 0.1667, 0.1667, 0.3294], ["H", 0.3333, 0.5, 0.3294], ["H", 0.5, 0.8333, 0.3294], ["H", 0.5, 0.3333, 0.3294], ["H", 0.6667, 0.6667, 0.3294], ["H", 0.8333, 0.0, 0.3294], ["H", 0.6667, 0.1667, 0.3294], ["H", 0.8333, 0.5, 0.3294], ["H", 0.0, 0.8333, 0.3294], ["H", 0.0, 0.3333, 0.3294], ["Si", 0.9993, 0.5025, 0.0013], ["Si", 0.1654, 0.8281, 0.9984], ["Si", 0.0052, 0.0046, 0.9992], ["Si", 0.1642, 0.333, 0.9984], ["Si", 0.3298, 0.6635, 0.9997], ["Si", 0.3409, 0.1666, 0.0006], ["Si", 0.4929, 0.4949, 0.9984], ["Si", 0.6776, 0.8348, 0.9973], ["Si", 0.4956, 0.994, 0.9995], ["Si", 0.6672, 0.3472, 0.0004], ["Si", 0.8297, 0.6654, 0.0106], ["Si", 0.8319, 0.1706, 0.9963], ["C", 0.1667, 0.6666, 0.0138], ["C", 0.3305, 0.9943, 0.0137], ["C", 0.1703, 0.169, 0.0126], ["C", 0.3305, 0.4983, 0.0128], ["C", 0.5036, 0.831, 0.0116], ["C", 0.5, 0.3372, 0.0142], ["C", 0.6613, 0.6629, 0.0132], ["C", 0.8368, 0.0043, 0.012], ["C", 0.6633, 0.1697, 0.0109], ["C", 0.8352, 0.5016, 0.0158], ["C", 0.9994, 0.8333, 0.0129], ["C", 0.9982, 0.3337, 0.0123], ["Si", 0.1676, 0.667, 0.053], ["Si", 0.3329, 0.9983, 0.0529], ["Si", 0.1672, 0.1679, 0.0524], ["Si", 0.3322, 0.4987, 0.0525], ["Si", 0.501, 0.8332, 0.052], ["Si", 0.4993, 0.3337, 0.0531], ["Si", 0.6639, 0.6656, 0.0537], ["Si", 0.8338, 0.0019, 0.052], ["Si", 0.6655, 0.1668, 0.0518], ["Si", 0.8335, 0.499, 0.0549], ["Si", 0.0011, 0.8342, 0.0537], ["Si", 0.0001, 0.3329, 0.0523], ["C", 0.1667, 0.5, 0.0662], ["C", 0.3333, 0.8333, 0.0662], ["C", 0.1667, 1.0, 0.0662], ["C", 0.3333, 0.3333, 0.0662], ["C", 0.5, 0.6667, 0.0662], ["C", 0.5, 0.1667, 0.0662], ["C", 0.6667, 0.5, 0.0662], ["C", 0.8333, 0.8333, 0.0662], ["C", 0.6667, 1.0, 0.0662], ["C", 0.8333, 0.3333, 0.0662], ["C", 0.0, 0.6667, 0.0662], ["C", 0.0, 0.1667, 0.0662], ["Si", 0.1667, 0.5, 0.1061], ["Si", 0.3333, 0.8333, 0.1061], ["Si", 0.1667, 1.0, 0.1061], ["Si", 0.3333, 0.3333, 0.1061], ["Si", 0.5, 0.6667, 0.1061], ["Si", 0.5, 0.1667, 0.1061], ["Si", 0.6667, 0.5, 0.1061], ["Si", 0.8333, 0.8333, 0.1061], ["Si", 0.6667, 1.0, 0.1061], ["Si", 0.8333, 0.3333, 0.1061], ["Si", 0.0, 0.6667, 0.1061], ["Si", 0.0, 0.1667, 0.1061], ["C", 0.1667, 0.6667, 0.1194], ["C", 0.3333, 0.0, 0.1194], ["C", 0.1667, 0.1667, 0.1194], ["C", 0.3333, 0.5, 0.1194], ["C", 0.5, 0.8333, 0.1194], ["C", 0.5, 0.3333, 0.1194], ["C", 0.6667, 0.6667, 0.1194], ["C", 0.8333, 0.0, 0.1194], ["C", 0.6667, 0.1667, 0.1194], ["C", 0.8333, 0.5, 0.1194], ["C", 0.0, 0.8333, 0.1194], ["C", 0.0, 0.3333, 0.1194], ["Si", 0.1667, 0.6667, 0.1592], ["Si", 0.3333, 0.0, 0.1592], ["Si", 0.1667, 0.1667, 0.1592], ["Si", 0.3333, 0.5, 0.1592], ["Si", 0.5, 0.8333, 0.1592], ["Si", 0.5, 0.3333, 0.1592], ["Si", 0.6667, 0.6667, 0.1592], ["Si", 0.8333, 0.0, 0.1592], ["Si", 0.6667, 0.1667, 0.1592], ["Si", 0.8333, 0.5, 0.1592], ["Si", 0.0, 0.8333, 0.1592], ["Si", 0.0, 0.3333, 0.1592], ["C", 1.0, 0.5, 0.1723], ["C", 0.1667, 0.8333, 0.1723], ["C", 0.0, 0.0, 0.1723], ["C", 0.1667, 0.3333, 0.1723], ["C", 0.3333, 0.6667, 0.1723], ["C", 0.3333, 0.1667, 0.1723], ["C", 0.5, 0.5, 0.1723], ["C", 0.6667, 0.8333, 0.1723], ["C", 0.5, 1.0, 0.1723], ["C", 0.6667, 0.3333, 0.1723], ["C", 0.8333, 0.6667, 0.1723], ["C", 0.8333, 0.1667, 0.1723], ["Si", 1.0, 0.5, 0.2122], ["Si", 0.1667, 0.8333, 0.2122], ["Si", 0.0, 0.0, 0.2122], ["Si", 0.1667, 0.3333, 0.2122], ["Si", 0.3333, 0.6667, 0.2122], ["Si", 0.3333, 0.1667, 0.2122], ["Si", 0.5, 0.5, 0.2122], ["Si", 0.6667, 0.8333, 0.2122], ["Si", 0.5, 1.0, 0.2122], ["Si", 0.6667, 0.3333, 0.2122], ["Si", 0.8333, 0.6667, 0.2122], ["Si", 0.8333, 0.1667, 0.2122], ["C", 0.1667, 0.6667, 0.2255], ["C", 0.3333, 0.0, 0.2255], ["C", 0.1667, 0.1667, 0.2255], ["C", 0.3333, 0.5, 0.2255], ["C", 0.5, 0.8333, 0.2255], ["C", 0.5, 0.3333, 0.2255], ["C", 0.6667, 0.6667, 0.2255], ["C", 0.8333, 0.0, 0.2255], ["C", 0.6667, 0.1667, 0.2255], ["C", 0.8333, 0.5, 0.2255], ["C", 0.0, 0.8333, 0.2255], ["C", 0.0, 0.3333, 0.2255], ["H", 0.1667, 0.6667, 0.2481], ["H", 0.3333, 0.0, 0.2481], ["H", 0.1667, 0.1667, 0.2481], ["H", 0.3333, 0.5, 0.2481], ["H", 0.5, 0.8333, 0.2481], ["H", 0.5, 0.3333, 0.2481], ["H", 0.6667, 0.6667, 0.2481], ["H", 0.8333, 0.0, 0.2481], ["H", 0.6667, 0.1667, 0.2481], ["H", 0.8333, 0.5, 0.2481], ["H", 0.0, 0.8333, 0.2481], ["H", 0.0, 0.3333, 0.2481], ["O", 0.4825, 0.7154, 0.7554], ["La", 0.1177, 0.5074, 0.9335], ["La", 0.156, 0.8315, 0.8898], ["O", 0.4596, 0.1689, 0.717], ["La", 0.3063, 0.2731, 0.9345], ["O", 0.367, 0.4899, 0.9026], ["O", 0.4799, 0.4908, 0.964], ["Al", 0.2226, 0.3978, 0.7993], ["O", 0.6737, 0.8327, 0.61], ["O", 0.0126, 0.0071, 0.6135], ["O", 0.0193, 0.006, 0.8252], ["O", 0.8556, 0.8848, 0.7261], ["Al", 0.0569, 0.862, 0.8182], ["O", 0.3132, 0.6499, 0.9653], ["La", 0.2536, 0.5603, 0.8618], ["N", 0.7279, 0.769, 0.6637], ["O", 0.9507, 0.2611, 0.6594], ["Al", 0.2908, 0.6429, 0.7589], ["La", 0.5367, 0.7363, 0.8066], ["O", 0.0002, 0.4648, 0.6135], ["O", 0.977, 0.595, 0.9109], ["O", 0.2666, 0.5787, 0.7955], ["Al", 0.1903, 0.4807, 0.7026], ["La", 0.9094, 0.7009, 0.9465], ["O", 0.3928, 0.2811, 0.8793], ["N", 0.3586, 0.3525, 0.7884], ["La", 0.3003, 0.5737, 0.6421], ["Al", 0.5293, 0.2166, 0.6341], ["O", 0.6731, 0.337, 0.6122], ["O", 0.9188, 0.4328, 0.7614], ["O", 0.0577, 0.8168, 0.6974], ["Al", 0.5465, 0.4295, 0.7993], ["La", 0.3236, 0.2773, 0.7414], ["O", 0.3066, 0.7222, 0.8991], ["O", 0.6719, 0.6171, 0.8011], ["N", 0.6299, 0.1752, 0.6628], ["La", 0.8175, 0.4389, 0.8747], ["O", 0.3675, 0.0272, 0.856], ["O", 0.5588, 0.063, 0.8098], ["O", 0.7383, 0.3988, 0.7049], ["O", 0.1659, 0.8243, 0.612], ["Al", 0.4505, 0.1528, 0.8852], ["N", 0.3709, 0.1641, 0.966], ["O", 0.4858, 0.5855, 0.8498], ["O", 0.3877, 0.7976, 0.8364], ["N", 0.4912, 0.5363, 0.6156], ["O", 0.2729, 0.0042, 0.6578], ["Al", 0.3818, 0.9484, 0.8228], ["Al", 0.6644, 0.6787, 0.6293], ["N", 0.9744, 0.7119, 0.8438], ["Al", 0.0395, 0.9511, 0.7146], ["N", 0.6413, 0.1975, 0.8885], ["Al", 0.0085, 0.3329, 0.7572], ["La", 0.5988, 0.7121, 0.7081], ["La", 0.9891, 0.8547, 0.6503], ["N", 0.3406, 0.0404, 0.9139], ["O", 0.6788, 0.8697, 0.9015], ["La", 0.8558, 0.4192, 0.6581], ["La", 0.2548, 0.2357, 0.653], ["O", 0.1848, 0.3421, 0.8355], ["Al", 0.5722, 0.2657, 0.6884], ["Al", 0.3208, 0.9116, 0.6335], ["N", 0.2446, 0.9598, 0.8035], ["La", 0.6392, 0.9658, 0.6469], ["N", 0.8697, 0.1589, 0.7431], ["Al", 0.9893, 0.2852, 0.6238], ["Al", 0.3161, 0.9845, 0.9506], ["O", 0.3663, 0.1785, 0.6125], ["La", 0.7958, 0.7813, 0.8661], ["La", 0.5554, 0.9423, 0.8739], ["O", 0.6911, 0.3995, 0.9675], ["O", 0.8235, 0.1561, 0.6096], ["La", 0.5019, 0.6935, 0.9347], ["N", 0.7051, 0.8205, 0.9624], ["N", 0.1489, 0.0342, 0.7466], ["O", 0.0448, 0.2635, 0.7885], ["O", 0.9894, 0.7965, 0.7816], ["N", 0.3326, 0.4723, 0.6836], ["N", 0.1536, 0.8234, 0.9624], ["La", 0.283, 0.1838, 0.8316], ["O", 0.4974, 0.3208, 0.6613], ["O", 0.9568, 0.8591, 0.9054], ["La", 0.6757, 0.2231, 0.7473], ["O", 0.0071, 0.3687, 0.8767], ["O", 0.4855, 0.0167, 0.6117], ["N", 0.0819, 0.5464, 0.6855], ["O", 0.7238, 0.9369, 0.8403], ["La", 0.99, 0.6062, 0.7237], ["La", 0.854, 0.0909, 0.6986], ["N", 0.3855, 0.8133, 0.6539], ["N", 0.8245, 0.1754, 0.9605], ["La", 0.9273, 0.1968, 0.8397], ["O", 0.6691, 0.551, 0.8885], ["O", 0.82, 0.6702, 0.6135], ["N", 0.186, 0.4544, 0.7405], ["O", 0.8146, 0.332, 0.8268], ["O", 0.0214, 0.0002, 0.9652], ["O", 0.1598, 0.3323, 0.9634], ["O", 0.596, 0.9187, 0.7003], ["Al", 0.4878, 0.4743, 0.878], ["O", 0.4751, 0.9758, 0.9644], ["La", 0.8689, 0.0174, 0.9346], ["La", 0.9295, 0.9984, 0.7718], ["La", 0.8714, 0.5548, 0.7989], ["N", 0.6383, 0.3459, 0.7804], ["O", 0.9834, 0.5172, 0.9676], ["La", 0.3452, 0.9032, 0.6985], ["La", 0.6391, 0.2026, 0.9416], ["Al", 0.1798, 0.8948, 0.7673], ["N", 0.1676, 0.3302, 0.6141], ["Al", 0.6334, 0.2479, 0.8139], ["N", 0.2265, 0.772, 0.7473], ["O", 0.5509, 0.3362, 0.8314], ["O", 0.0637, 0.0723, 0.6865]]}, "definitions": "The barrier for holes is the channel's valence edge less the insulator's, and that for electrons is the insulator's conduction edge less the channel's. By our own rule, the glass's valence edge passes over one filled level for every 20 anions, which in oxides usually puts it 0.2 to 0.7 eV under the highest, and with nitrogen can put it further. Its conduction edge passes over up to as many empty levels that are spread over fewer than ten atoms.", "run_times": ["r²SCAN and HSE06 on the channel's crystal (8 atoms): 8 s on 16 vCPUs (Intel Xeon).", "melt, quench and vibrations of the glass with PET-MAD, 6 runs (104 atoms): 1,958 to 2,063 s each on 4 vCPUs (AMD EPYC).", "r²SCAN relaxation of the glass in the DFT code, 6 runs (104 atoms): 198 to 858 s each on 16 vCPUs (AMD EPYC, Intel Xeon).", "levels of the glass in the DFT code, once with HSE06 and twice with dielectric-dependent PBE0, 6 runs (104 atoms): 335 to 653 s each on 16 vCPUs (AMD EPYC, Intel Xeon).", "melt and quench of the insulator on the channel with PET-MAD, 10 runs (282 atoms): 725 to 1,823 s each on 16 vCPUs (AMD EPYC, Intel Xeon).", "r²SCAN relaxation of the stack in the DFT code, 10 runs (378 atoms): 339 to 571 s each on 16 vCPUs (AMD EPYC, Intel Xeon)."]}